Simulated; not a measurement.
{"formula": "Na3ZrV2Se6", "space_group": "C2/m", "property": "Bader charges", "method": {"name": "r²SCAN, with Bader's analysis of the density", "program": "our DFT code", "known_error": "In our tests on over 100 crystals, our DFT code's and VASP's mean charges of an element differed by 0.01 e in the median, and by about 0.3 e at most, in perchlorates, where our DFT code's match a calculation with all the electrons."}, "notes": ["A Bader charge is not an oxidation state: in a salt it's usually smaller, and in an alloy it also counts how the atoms share the space.", "Our own script averages the atoms' charges, and gives any maximum of the density on a bond between two like atoms of a non-metal or metalloid to those atoms.", "The remaining notes are on the crystal's structure and ground state.", "r²SCAN can choose the wrong magnetic order, or give one to a crystal that really has none."], "caution": "The crystal's structure or ground state is in some doubt; see the notes after the results.", "values": {"mean_charges_e": {"Na": 0.85, "Zr": 2.08, "V": 1.36, "Se": -1.23}, "mean_basin_volumes_Å3": {"Na": 9.3, "Zr": 13.3, "V": 11.5, "Se": 32.8}}, "structure": {"cell": {"a": 6.553, "b": 11.502, "c": 7.273, "beta": 107.7}, "sites": [["Na", "2a", 0, 0, 0], ["Na", "4g", 0, 0.3369, 0], ["Zr", "2d", 0, 0.5, 0.5], ["V", "4h", 0, 0.1721, 0.5], ["Se", "4i", 0.2287, 0, 0.7116], ["Se", "8j", 0.244, 0.3308, 0.7177]], "relaxed_in": "r²SCAN", "starting_structure": "a calculated one from the Alexandria database"}, "ground_state": {"method": "r²SCAN", "program": "our DFT code", "energy_above_hull_meV_per_atom": 0, "magnetic_order": "antiferromagnetic"}, "notes_on_the_results": {"notes": ["The remaining notes are on the crystal's structure and ground state.", "In its magnetic order, a distortion strains the crystal by up to 0.8% and shifts atoms by up to 0.09 Å, which is averaged out in the structure that is given.", "Without a U, the gap in r²SCAN of a compound with moments on an open d shell can be several times too narrow."]}, "run_times": {"this_property": ["Our DFT code, r²SCAN single point with Bader charges (24 atoms, 256 k-points, spin-polarised): 5.0 min on 16 vCPUs (Intel Xeon)."]}}